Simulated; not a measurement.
{"formula": "SrNiSnAs", "space_group": "Cmcm", "property": "plasma frequency and Fermi velocity", "method": {"name": "r²SCAN", "program": "The DFT code and BoltzTraP2 26.3.1", "known_error": "In our tests on 28 metals, its plasma frequencies missed the measured ones by 13% in the median and were mostly too high, most of all in the magnets Fe and FeSn, at 1.7 and 2.6 times the measured."}, "notes": ["BoltzTraP2 interpolated the bands from 528 irreducible k-points. The sums over the Fermi surface are at 300 K, without spin–orbit coupling. The plasma frequency is Drude's, unscreened. All electrons are taken to have one mean free path λ, which isn't calculated. Correlations that make electrons heavier are left out."], "values": {"plasma_frequency_eV": 3.76, "rms_fermi_velocity_1e5_m_per_s": 4.74, "resistivity_times_mean_free_path_1e-16_ohm_m2": 18.5, "lowest_plasma_frequency_eV": 2.88, "highest_plasma_frequency_eV": 4.35, "resistivity_times_mean_free_path_along_best_axis_1e-16_ohm_m2": 14.6, "resistivity_times_mean_free_path_along_worst_axis_1e-16_ohm_m2": 29.5}, "structure": {"cell": {"a": 4.461, "b": 17.584, "c": 4.475}, "sites": [["Sr", "4c", 0, 0.0962, 0.25], ["Ni", "4c", 0, 0.3268, 0.25], ["Sn", "4c", 0, 0.7493, 0.25], ["As", "4c", 0, 0.4569, 0.25]], "relaxed_in": "r²SCAN", "starting_structure": "a calculated one from the Open Quantum Materials Database"}, "ground_state": {"method": "r²SCAN", "program": "dft", "energy_above_hull_meV_per_atom": 80, "magnetic_order": "none"}, "notes_on_the_results": {"notes": ["The plasma frequency is 4.35 eV along a, 3.89 along c and 2.88 along b, with a root mean square of 3.76. On their own k-mesh, these sums have 0.53 states per eV and atom at the Fermi level.", "The resistivity times λ is 14.6 × 10⁻¹⁶ Ω m² along a, 16.7 along c and 29.5 along b, with a harmonic mean of 18.5."]}, "run_times": {"this_property": ["r²SCAN single point with band energies, 5 runs (8 atoms, 280 k-points): from 9 s (bands at 216 k-points) to 20 s (bands at 320 k-points) on 16 vCPUs (AMD EPYC), summing to 73 s.", "BoltzTraP2, band interpolation and Boltzmann transport, 3 runs (8 atoms, 5 bands): from 6 s (112 irreducible k-points) to 7 s (216 irreducible k-points) on 4 vCPUs (AMD EPYC), summing to 19 s.", "Together these used 21 vCPU-minutes."]}}